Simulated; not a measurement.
{"formula": "Ti6InAl", "space_group": "P-6m2", "property": "plasma frequency and Fermi velocity", "method": {"name": "r²SCAN", "program": "The DFT code and BoltzTraP2 26.3.1", "known_error": "In our tests on 28 metals, its plasma frequencies missed the measured ones by 13% in the median and were mostly too high, most of all in the magnets Fe and FeSn, at 1.7 and 2.6 times the measured."}, "notes": ["BoltzTraP2 interpolated the bands from 780 irreducible k-points. The sums over the Fermi surface are at 300 K, without spin–orbit coupling. The plasma frequency is Drude's, unscreened. All electrons are taken to have one mean free path λ, which isn't calculated. Correlations that make electrons heavier are left out.", "These are the figures of the magnetic order that is given, and can change much with that order."], "values": {"plasma_frequency_eV": 1.6, "rms_fermi_velocity_1e5_m_per_s": 2.02, "resistivity_times_mean_free_path_1e-16_ohm_m2": 42.6, "lowest_plasma_frequency_eV": 1.52, "highest_plasma_frequency_eV": 1.76, "resistivity_times_mean_free_path_along_best_axis_1e-16_ohm_m2": 36.2, "resistivity_times_mean_free_path_along_worst_axis_1e-16_ohm_m2": 46.8, "spin_polarisation_of_current_percent": 5}, "structure": {"cell": {"a": 5.827, "c": 4.731}, "sites": [["Ti", "3j", 0.4971, 0.5029, 0], ["Ti", "3k", 0.8325, 0.1675, 0.5], ["In", "1a", 0, 0, 0], ["Al", "1d", "1/3", "2/3", 0.5]], "relaxed_in": "r²SCAN", "starting_structure": "a calculated one from the Open Quantum Materials Database"}, "ground_state": {"method": "r²SCAN", "program": "dft", "energy_above_hull_meV_per_atom": 16, "magnetic_order": "ferrimagnetic"}, "notes_on_the_results": {"notes": ["The plasma frequency is 1.52 eV in the ab plane and 1.76 along c, with a root mean square of 1.60.", "The resistivity times λ is 46.8 × 10⁻¹⁶ Ω m² in the ab plane and 36.2 along c, with a harmonic mean of 42.6.", "The mean plasma frequency is 1.16 eV for the spin of the positive moments and 1.10 eV for the spin of the negative moments, which add in squares. In these sums the two spins have 0.21 and 0.21 states per eV and atom, with root-mean-square velocities of 2.08 and 1.96 × 10⁵ m/s. With one relaxation time, the current's spin polarisation is 5%, in favour of the spin of the positive moments.", "The remaining notes are on the crystal's structure and ground state.", "Its opposed Ti moments are equal, as in an antiferromagnet, and it counts as ferrimagnetic only because no symmetry relates their sites. Only some starts reach its moments, and DFT often gives such a metal moments that the real one lacks, so this one's may not be real."]}, "run_times": {"this_property": ["r²SCAN single point with band energies, 7 runs (8 atoms, 891 k-points, spin-polarised): from 20 s (bands at 128 k-points) to 39 s (bands at 780 k-points) on 16 vCPUs (AMD EPYC), summing to 3.6 min.", "BoltzTraP2, band interpolation and Boltzmann transport, 4 runs (8 atoms, 15 bands): from 8 s (60 irreducible k-points) to 16 s (780 irreducible k-points) on 4 vCPUs (AMD EPYC), summing to 43 s.", "Together these used 60 vCPU-minutes."]}}